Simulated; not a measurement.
{"formula": "Ti2Fe2RhPtAl2", "space_group": "P-4m2", "property": "magnetic ground state among collinear orders", "method": {"name": "r²SCAN", "program": "dft", "known_error": "On metals of V to Ni other than oxides and halides in our tests, it told rightly whether a magnet has a net moment or is an antiferromagnet in 82 of 96, made strong magnets' net moments 14% too large on average, and gave moments to 13 of 22 that have no magnetic order. Its competing phases and elements may have used any of our builds. Put on one zero, their energies agreed within 0.13 meV per atom in nine of ten, but about one magnetic run in fifty ended in another state."}, "notes": ["The moments are spins alone, and a site's is that within a sphere whose radius is about 0.4 of its atom's shortest bond.", "A label such as Fe1 counts that element's sites, in the structure's order.", "The values with spin–orbit coupling rest on a further run, with no atom moved and the spins started along c. All the others leave it out.", "The polarisation is averaged over about 0.1 eV.", "Moments that are too large can reverse the polarisation's sign, as they do in iron.", "r²SCAN puts the magnetic metals Cr, Fe and Co too low in energy beside many of their compounds, so one that has been made can seem unstable, most of all where that element is among its competing phases.", "In our tests r²SCAN made most magnetic metals' net moments too large, a few by over half. A weak moment can be several times too large, and even a large one may not be real."], "caution": "Some of these results are doubtful; see the notes after them.", "structure": {"cell": {"a": 4.233, "c": 6.022}, "sites": [["Ti", "2g", 0, 0.5, 0.2445], ["Fe", "1a", 0, 0, 0], ["Fe", "1c", 0.5, 0.5, 0.5], ["Rh", "1b", 0.5, 0.5, 0], ["Pt", "1d", 0, 0, 0.5], ["Al", "2g", 0, 0.5, 0.752]], "relaxed_in": "r²SCAN", "starting_structure": "a calculated one from the Open Quantum Materials Database"}, "values": {"magnetic_order": "ferrimagnetic", "kind_of_order_is_decided_in_this_method": false, "net_moment_μB_per_formula_unit": 0.21, "magnetisation_T": 0.022, "site_moments_μB": {"Fe1": -1.33, "Fe2": 1.57, "Rh": -0.06, "Pt": 0.05}, "spin_polarisation_at_fermi_level_percent": 1, "with_spin_orbit": {"sizes_of_spin_moments_μB": {"Fe": {"from": 1.31, "to": 1.59}}, "net_spin_moment_μB_per_formula_unit": 0.27}, "without_it_on_the_same_k_points": {"sizes_of_spin_moments_μB": {"Fe": {"from": 1.31, "to": 1.59}}, "net_spin_moment_μB_per_formula_unit": 0.27}, "list_of_orders": [{"order": "the ground state's order (spins opposed in none of the Fe1–Fe1 pairs at 4.23 Å, none of the Fe2–Fe2 pairs at 4.23 Å, all of the Fe1–Fe2 pairs at 4.24 Å and none of the Fe1–Fe1 pairs at 6.00 Å)", "energy_meV_per_magnetic_atom": -41}, {"order": "spins opposed in all of the Fe1–Fe1 pairs at 4.23 Å, all of the Fe2–Fe2 pairs at 4.23 Å, half of the Fe1–Fe2 pairs at 4.24 Å and none of the Fe1–Fe1 pairs at 6.00 Å", "energy_meV_per_magnetic_atom": -39}, {"order": "spins opposed in none of the Fe1–Fe1 pairs at 4.23 Å, all of the Fe2–Fe2 pairs at 4.23 Å, half of the Fe1–Fe2 pairs at 4.24 Å and none of the Fe1–Fe1 pairs at 6.00 Å", "energy_meV_per_magnetic_atom": -37}, {"order": "parallel spins (0.9 to 1.2 μB on Fe)", "energy_meV_per_magnetic_atom": 0}]}, "ground_state": {"method": "r²SCAN", "program": "dft", "energy_above_hull_meV_per_atom": 16}, "notes_on_the_results": {"notes": ["Another order lies about as low in the rougher runs, and the net moment is small, so the kind of order isn't decided.", "By their coarse meshes of k-points, the list's energies can be several meV off.", "Spins are opposed in all of the Fe1–Fe2 pairs at 4.25 Å and in none of the Fe1–Fe1 pairs at 5.99 Å.", "This is the lowest state found from 18 collinear starts. The list's distances and energies, per Fe, are from rougher runs with fewer k-points, on the structure relaxed from parallel spins. With the two compared states relaxed and with the full k-points, this state lies 41 meV per Fe below parallel spins. The list leaves out further states, from −28 up."]}}